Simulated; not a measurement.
{"formula": "CaIr4Si2", "space_group": "P4_2/mnm", "property": "orbital make-up of the electronic states", "method": {"name": "r²SCAN, with Löwdin's projections of the states", "program": "our DFT code", "known_error": "In our tests on 61 crystals, our DFT code and VASP agreed within 0.05 eV on a centre and 1 point on a share nine times in ten, but another choice of orbitals often changes a share by 10 to 60% of itself, and typically moves a centre by 0.1 eV, or by 0.3 for an early metal's d and 0.7 for a metal's p."}, "notes": ["Our DFT code projects the states on free atoms' orbitals, made orthogonal by Löwdin's method, and our own script averages over energy, so counts and shares are approximate.", "A shell's centre is the mean energy of the middle 80% of its filled states, over all its element's atoms, and its marks are the means around their 10% and 90% points. Its count includes its share of the bonds, so a formally empty shell has one too.", "Energies are from the Fermi level, and states are counted down to −12 eV, or −17 for Si 3p. A shell may have gaps between its marks, so its centre is a mean and needn't be a level. Weight in a distant band can pull a mark far out, and the centre too.", "Densities of states are of both spins, and are converged to about 5%, except beside narrow peaks and in dips. Those at the Fermi level are averaged over about 0.1 eV, so beside a steep edge they take in its tail.", "The rest of the states lies in shells that aren't named, such as most elements' outer s, or in no orbital, as between the atoms. Most metals' empty p shells aren't projected on, so their neighbours' counts and shares take in part of that weight.", "The empty d shell of Ca is projected on for the shares, and not for the counts.", "The d shell of Ca is wide enough to take in part of the neighbours' states, so its weight at the Fermi level can be too high.", "These states are calculated without spin–orbit coupling, which would split Ir 5d."], "structure": {"cell": {"a": 7.583, "c": 3.822}, "sites": [["Ca", "2a", 0, 0, 0], ["Ir", "8i", 0.163, 0.5748, 0], ["Si", "4f", 0.2724, 0.2724, 0]], "relaxed_in": "r²SCAN", "starting_structure": "a calculated one from the Alexandria database"}, "values": {"filled_shells": {"Ir 5d": {"electrons_per_atom": 8.1, "centre_eV": -3.34, "lower_mark_eV": -6.2, "upper_mark_eV": -0.7}, "Si 3p": {"electrons_per_atom": 2.9, "centre_eV": -4.38, "lower_mark_eV": -7.0, "upper_mark_eV": -1.5}}, "states_at_the_fermi_level_per_eV_per_atom": 0.53, "mean_states_per_eV_per_atom_in_ranges_from_the_fermi_level": {"−1.5 to 0 eV": 0.76, "−0.3 to 0 eV": 0.83, "0 to 0.3 eV": 0.38, "0 to 1.5 eV": 0.4}, "shares_at_the_fermi_level_percent": {"Ir 5d": 80, "Si 3p": 7, "Ca 3d": 3, "the rest": 10}, "states_at_the_fermi_level_per_eV_per_atom_of_its_element": {"Ca 3d": 0.11, "Ir 5d": 0.74, "Si 3p": 0.14}}, "ground_state": {"method": "r²SCAN", "program": "our DFT code", "energy_above_hull_meV_per_atom": 91, "magnetic_order": "none"}, "notes_on_the_results": {"notes": ["Within 1.5 eV of the Fermi level the density of states, per eV and atom and averaged over about 0.1 eV, is highest (0.93) at −0.15 eV. Within 1.5 eV of the Fermi level it is lowest (0.34) at +0.85 eV."]}, "run_times": {"this_property": ["Our DFT code, r²SCAN single point with density of states, 2 runs (14 atoms, 225 k-points, 1,377-point k-mesh for the density of states): 27 to 29 s each on 16 vCPUs (Intel Xeon).", "Of these, the runs added for the analysis of the shells (methods run: r²SCAN) used 7.2 vCPU-minutes.", "Of these, the runs added for the analysis of the Fermi level (methods run: r²SCAN) used 7.7 vCPU-minutes.", "A calculation may also rest on runs that weren't added for it."]}}